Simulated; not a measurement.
{"formula": "MnN", "space_group": "P6_3/mmc", "property": "orbital make-up of the electronic states", "method": {"name": "r²SCAN, with Löwdin's projections of the states", "program": "our DFT code", "known_error": "In our tests on 61 crystals, our DFT code and VASP agreed within 0.05 eV on a centre and 1 point on a share nine times in ten, but another choice of orbitals often changes a share by 10 to 60% of itself, and typically moves a centre by 0.1 eV, or by 0.3 for an early metal's d and 0.7 for a metal's p."}, "notes": ["Our DFT code projects the states on free atoms' orbitals, made orthogonal by Löwdin's method, and our own script averages over energy, so counts and shares are approximate.", "A shell's centre is the mean energy of the middle 80% of its filled states, over all its element's atoms, and its marks are the means around their 10% and 90% points. Its count includes its share of the bonds, so a formally empty shell has one too.", "What a shell has below the lowest energy that is counted, as in the 2s bands of N, O and F, is left out, so its count can be short.", "Energies are from the Fermi level, and states are counted down to −12 eV. A shell may have gaps between its marks, so its centre is a mean and needn't be a level. Weight in a distant band can pull a mark far out, and the centre too.", "Densities of states are of both spins, and are converged to about 5%, except beside narrow peaks and in dips. Those at the Fermi level are averaged over about 0.1 eV, so beside a steep edge they take in its tail.", "The rest of the states lies in shells that aren't named, such as most elements' outer s, or in no orbital, as between the atoms. Most metals' empty p shells aren't projected on, so their neighbours' counts and shares take in part of that weight.", "The remaining notes are on the crystal's structure and ground state.", "r²SCAN can give a metal moments that are too large, or that the real one lacks, and can choose the wrong order.", "r²SCAN's large moments on Mn made several metals' volumes over 5% too large in our tests."], "caution": "The crystal's structure or ground state is in some doubt; see the notes after the results.", "values": {"filled_shells": {"Mn 3d": {"electrons_per_atom": 5.2, "centre_eV": -3.89, "lower_mark_eV": -6.5, "upper_mark_eV": -1.2}, "N 2p": {"electrons_per_atom": 4.3, "centre_eV": -5.03, "lower_mark_eV": -7.3, "upper_mark_eV": -1.9}}, "states_at_the_fermi_level_per_eV_per_atom": 0.38, "mean_states_per_eV_per_atom_in_ranges_from_the_fermi_level": {"−1.5 to 0 eV": 0.33, "−0.3 to 0 eV": 0.35, "0 to 0.3 eV": 0.36, "0 to 1.5 eV": 0.6}, "shares_at_the_fermi_level_percent": {"Mn 3d": 64, "N 2p": 29, "the rest": 7}, "states_at_the_fermi_level_per_eV_per_atom_of_its_element": {"Mn 3d": 0.49, "N 2p": 0.22}}, "structure": {"cell": {"a": 2.899, "c": 5.076}, "sites": [["Mn", "2a", 0, 0, 0], ["N", "2c", "1/3", "2/3", 0.25]], "relaxed_in": "r²SCAN", "starting_structure": "a guess, made by putting other elements into a known structure and scaling its cell"}, "ground_state": {"method": "r²SCAN", "program": "our DFT code", "energy_above_hull_meV_per_atom": 126, "magnetic_order": "antiferromagnetic"}, "notes_on_the_results": {"notes": ["Within 1.5 eV of the Fermi level the density of states, per eV and atom and averaged over about 0.1 eV, is highest (0.98) at the upper end of that range. Within 1.5 eV of the Fermi level it is lowest (0.065) at the lower end of that range.", "The remaining notes are on the crystal's structure and ground state.", "The crystal lies 126 meV per atom above another structure of this formula, one from the Materials Project in space group Fm-3m.", "A non-collinear magnetic order, of which none was calculated, is likely to be lower.", "In its magnetic order, a distortion shifts atoms by up to 0.05 Å, which is averaged out in the structure that is given."]}, "run_times": {"this_property": ["Our DFT code, r²SCAN single point with density of states (16 atoms, 294 k-points, 2,028-point k-mesh for the density of states, spin-polarised): 59 s on 16 vCPUs (AMD EPYC)."]}}